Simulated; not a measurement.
{"material": "ErGa₃ on AlN(0001)", "family": "contacts to nitride semiconductors", "design": {"semiconductor": "AlN", "face": "(0001)", "contact": "ErGa3"}, "name": "ErGa₃ on AlN(0001)", "semiconductor": "AlN", "semiconductor_face": "(0001)", "contact": "ErGa3", "contact_structure": "relaxed from COD 1525486", "contact_space_group": "Pm-3m", "spin": "none, so any magnetic order is left out", "terminating_element": null, "segregated_element": null, "method": "Periodic cells of alternating semiconductor and contact, each with two interfaces and its own orientation of the contact, which takes the strain. The learned potential PET-MAD chose each cell's endings and arrangement. Our DFT code then relaxed all but the semiconductor's middle in r²SCAN (PAW, 480 eV). A barrier joins r²SCAN's Fermi level to the bulk's HSE06 band edges through the electrostatic potential in that middle, with spin–orbit coupling in the valence edge. It is the named face's, and the interface energy is the mean of that face's and the opposite one's. The interface energy is against the bulk semiconductor and the strained contact, whose strain energy is the learned potential's, at the chemical potentials given, which are in the middle of any range that is left free, and against the pure element for any added atoms. That with no reservoir has each cell at the potentials that favour it least, of those that the two crystals allow. A relaxation has settled once its forces are under 0.12 eV/Å and the next step promises under 0.03 eV, or once they are under 0.35 eV/Å and two steps have gained under 0.03 eV.", "check_against_measurements": {"summary": "This method failed its comparison with measurements on such contacts. Against published electron barriers of 13 contacts on GaN and AlN, it was 1.16 eV off (root mean square), though studies of n-type and p-type layers differ by more than that among themselves. Within one study, the difference between two contacts was 1.00 eV off, which is worse than the 0.42 eV of predicting none. AlGaN₂, BN, most compounds and interface energies are unchecked. That comparison came before the search was made to favour stoichiometric faces, and a rerun of most of its cases was still worse than predicting none. The calculated gaps of GaN and AlN are 3.15 and 5.61 eV, against a measured 3.43 (Liu et al., MRS Proceedings) and 6.02 (Physical Review B 82, 075208, 2010). So these values are this method's, and aren't known to be a real contact's.", "properties": {}}, "known_limit": "Where our DFT code holds a lanthanide's 4f shell in the core, it uses pslibrary's PAW files with an added f projector. That projector was set by agreement with VASP, so a repeat in VASP isn't wholly independent.", "notes": ["with one cell, the barrier is that of the arrangement found, and another search could give a different one", "on this polar face the barrier is rough, as the potential's slope in the semiconductor's middle is followed in a straight line to the face", "the 4f electrons of Er are held in the core, as for a trivalent atom", "every interface is clean and at 0 K; the search lets the outer 3 to 4 Å of each crystal mix, which for a reactive metal can take up most or all of the contact, as that may be only 11 Å thick", "the search is short and can miss the lowest arrangement, and the barriers have no image lowering or band bending", "the k-mesh is shifted to leave out the zone's centre, so states at a band's very edge aren't sampled; a negative barrier means that the Fermi level lies in the band, and its size is rough", "VASP supplied the band edges' small steps from the k-mesh to the true extrema, and the spin–orbit shift", "the learned potential was given Y in place of Er", "in choosing the cells, any more or less N than a stoichiometric face has was priced at whichever end of the semiconductor's range of chemical potentials favours it least", "the search could add or remove outer atoms, so the element that meets the contact needn't be the one that usually ends this face"], "electron_barrier_eV": 1.94, "hole_barrier_eV": 3.66, "hse06_band_gap_eV": 5.61, "interface_energy_J_per_m2": 1.42, "interface_energy_with_no_reservoir_J_per_m2": 1.85, "values_are": "means over the cells", "cells_without_a_result": 0, "barrier_standard_error_eV": 0.27, "barrier_standard_error_is": "from the 0.27 eV by which such a contact's cells usually scatter", "chemical_potentials_against_the_elements_eV": {"Al": -1.63, "N": -1.63, "Er": -1.09, "Ga": -0.36}, "cells": [{"contact_face": "(111)", "contact_strains_percent": [4.5, 4.5], "area_angstrom2": 33.4, "formula": "Al36Er7Ga16N36", "electron_barrier_eV": 1.94, "hole_barrier_eV": 3.66, "interface_energy_J_per_m2": 1.42, "rough_electron_barrier_at_the_opposite_face_eV": 2.23, "k_mesh": [6, 6, 1], "largest_force_eV_per_angstrom": 0.097, "relaxation_settled": true, "thickest_mixed_layer_angstrom": 0.0, "contact_atoms": 23, "contact_atoms_over_3.6_angstrom_from_the_semiconductors": 16, "structure_from_the_learned_potential": {"lattice_angstrom": [[6.212, 0.0, 0.0], [-3.106, 5.38, 0.0], [0.054, -1.735, 36.736]], "species": ["Ga", "Ga", "Ga", "Er", "Er", "Er", "Ga", "N", "N", "N", "N", "Al", "Al", "Al", "Al", "N", "N", "N", "N", "Al", "Al", "Al", "Al", "N", "N", "N", "N", "Al", "Al", "Al", "Al", "N", "N", "N", "N", "Al", "Al", "Al", "Al", "N", "N", "N", "N", "Al", "Al", "Al", "Al", "N", "N", "N", "N", "Al", "Al", "Al", "Al", "N", "N", "N", "N", "Al", "Al", "Al", "Al", "N", "N", "N", "N", "Al", "Al", "Al", "Al", "N", "N", "N", "N", "Al", "Al", "Al", "Al", "Ga", "Ga", "Ga", "Er", "Er", "Ga", "Ga", "Ga", "Ga", "Ga", "Ga", "Er", "Ga", "Ga", "Ga", "Er"], "cartesian_positions_angstrom": [[1.514, 2.432, -14.66], [0.166, 0.092, -14.656], [2.872, 0.082, -14.659], [4.616, 2.658, -14.874], [1.524, 4.455, -12.475], [1.537, 0.879, -12.1], [-1.534, 2.701, -12.139], [1.551, 2.683, -10.391], [-0.003, 5.377, -10.39], [0.002, -0.002, -10.384], [-1.552, 2.688, -10.188], [3.107, 1.791, -9.669], [-0.002, 1.791, -9.662], [-1.552, 4.479, -9.661], [1.553, 4.48, -9.641], [1.553, 4.482, -7.782], [3.099, 1.788, -7.789], [0.006, 1.788, -7.786], [-1.553, 4.489, -7.785], [4.658, 2.688, -7.175], [1.553, 2.684, -7.161], [3.102, 0.001, -7.161], [0.004, 0.001, -7.159], [-0.001, -0.002, -5.28], [-1.554, 2.688, -5.289], [3.106, -0.001, -5.281], [1.553, 2.689, -5.281], [1.552, 4.482, -4.67], [3.106, 1.793, -4.671], [-1.553, 4.481, -4.672], [-0.001, 1.793, -4.672], [1.553, 4.483, -2.781], [3.106, 1.793, -2.781], [-1.553, 4.483, -2.781], [0.0, 1.793, -2.781], [0.0, 0.0, -2.193], [-1.553, 2.69, -2.193], [3.106, 0.0, -2.193], [1.553, 2.69, -2.193], [0.0, 0.0, -0.294], [-1.553, 2.69, -0.294], [3.106, 0.0, -0.294], [1.553, 2.69, -0.294], [1.553, 4.483, 0.294], [3.106, 1.793, 0.294], [-1.553, 4.483, 0.294], [0.0, 1.793, 0.294], [1.553, 4.483, 2.193], [3.106, 1.793, 2.193], [-1.553, 4.483, 2.193], [0.0, 1.793, 2.193], [0.0, 0.0, 2.781], [-1.553, 2.69, 2.781], [3.106, 0.0, 2.781], [1.553, 2.69, 2.781], [-0.003, 0.002, 4.697], [-1.553, 2.687, 4.698], [3.108, 0.002, 4.698], [1.553, 2.69, 4.69], [1.553, 4.478, 5.258], [3.101, 1.796, 5.258], [-1.553, 4.483, 5.247], [0.005, 1.796, 5.258], [-1.553, 4.484, 7.162], [0.012, 1.8, 7.188], [3.096, 1.8, 7.188], [1.554, 4.474, 7.188], [-3.102, 5.38, 7.709], [-1.552, 2.693, 7.707], [-0.003, 5.379, 7.709], [1.553, 2.692, 7.77], [-1.554, 2.691, 9.626], [-3.102, 5.379, 9.63], [-0.008, 5.378, 9.629], [1.553, 2.694, 9.802], [-1.556, 4.48, 10.204], [3.142, 1.772, 10.26], [1.551, 4.531, 10.262], [-0.036, 1.774, 10.264], [4.67, 2.555, 12.621], [6.069, 0.117, 12.622], [3.284, 0.123, 12.63], [1.562, 2.71, 12.874], [-1.54, 4.515, 14.955], [-0.113, 1.751, 15.118], [3.237, 1.759, 15.125], [1.565, 4.641, 15.124], [1.57, 0.997, 17.365], [0.069, 3.583, 17.372], [3.091, 3.593, 17.381], [4.675, 0.921, 17.663], [-1.534, 3.009, 19.741], [-2.837, 5.265, 19.743], [-0.235, 5.262, 19.737], [1.573, 2.719, 19.852]]}, "structure_relaxed_in_r2scan": {"lattice_angstrom": [[6.212, 0.0, 0.0], [-3.106, 5.38, 0.0], [0.055, -1.752, 36.558]], "species": ["Ga", "Ga", "Ga", "Er", "Er", "Er", "Ga", "N", "N", "N", "N", "Al", "Al", "Al", "Al", "N", "N", "N", "N", "Al", "Al", "Al", "Al", "N", "N", "N", "N", "Al", "Al", "Al", "Al", "N", "N", "N", "N", "Al", "Al", "Al", "Al", "N", "N", "N", "N", "Al", "Al", "Al", "Al", "N", "N", "N", "N", "Al", "Al", "Al", "Al", "N", "N", "N", "N", "Al", "Al", "Al", "Al", "N", "N", "N", "N", "Al", "Al", "Al", "Al", "N", "N", "N", "N", "Al", "Al", "Al", "Al", "Ga", "Ga", "Ga", "Er", "Er", "Ga", "Ga", "Ga", "Ga", "Ga", "Ga", "Er", "Ga", "Ga", "Ga", "Er"], "cartesian_positions_angstrom": [[1.516, 2.474, -14.619], [0.146, 0.097, -14.616], [2.913, 0.08, -14.601], [4.624, 2.676, -14.769], [1.538, 4.465, -12.441], [1.558, 0.878, -12.129], [-1.578, 2.702, -12.093], [1.553, 2.688, -10.345], [-0.001, 5.377, -10.337], [0.004, 0.0, -10.342], [-1.554, 2.688, -10.145], [3.106, 1.791, -9.675], [0.0, 1.793, -9.676], [-1.552, 4.48, -9.671], [1.556, 4.483, -9.634], [1.553, 4.482, -7.753], [3.097, 1.787, -7.762], [0.008, 1.788, -7.762], [-1.553, 4.492, -7.76], [4.658, 2.688, -7.196], [1.553, 2.683, -7.17], [3.101, 0.002, -7.169], [0.005, 0.003, -7.17], [-0.001, -0.0, -5.269], [-1.553, 2.689, -5.282], [3.106, -0.001, -5.269], [1.553, 2.69, -5.269], [1.553, 4.483, -4.681], [3.108, 1.794, -4.684], [-1.553, 4.48, -4.684], [-0.002, 1.794, -4.684], [1.553, 4.483, -2.781], [3.106, 1.793, -2.781], [-1.553, 4.483, -2.781], [0.0, 1.793, -2.781], [0.0, 0.0, -2.193], [-1.553, 2.69, -2.193], [3.106, 0.0, -2.193], [1.553, 2.69, -2.193], [0.0, 0.0, -0.294], [-1.553, 2.69, -0.294], [3.106, 0.0, -0.294], [1.553, 2.69, -0.294], [1.553, 4.483, 0.294], [3.106, 1.793, 0.294], [-1.553, 4.483, 0.294], [0.0, 1.793, 0.294], [1.553, 4.483, 2.193], [3.106, 1.793, 2.193], [-1.553, 4.483, 2.193], [0.0, 1.793, 2.193], [0.0, 0.0, 2.781], [-1.553, 2.69, 2.781], [3.106, 0.0, 2.781], [1.553, 2.69, 2.781], [-0.002, 0.001, 4.686], [-1.553, 2.688, 4.686], [3.107, 0.001, 4.685], [1.553, 2.69, 4.678], [1.553, 4.478, 5.272], [3.101, 1.796, 5.272], [-1.553, 4.483, 5.264], [0.005, 1.796, 5.272], [-1.553, 4.482, 7.158], [0.009, 1.798, 7.177], [3.096, 1.797, 7.178], [1.552, 4.473, 7.178], [-3.103, 5.378, 7.748], [-1.553, 2.691, 7.749], [-0.004, 5.377, 7.75], [1.553, 2.69, 7.804], [-1.553, 2.693, 9.638], [-3.099, 5.377, 9.637], [-0.01, 5.376, 9.642], [1.553, 2.694, 9.782], [-1.556, 4.479, 10.303], [3.143, 1.772, 10.302], [1.553, 4.533, 10.301], [-0.036, 1.772, 10.304], [4.665, 2.557, 12.682], [6.056, 0.125, 12.685], [3.272, 0.122, 12.691], [1.556, 2.716, 12.853], [-1.543, 4.522, 14.962], [-0.062, 1.798, 15.126], [3.158, 1.808, 15.15], [1.556, 4.584, 15.129], [1.577, 0.904, 17.37], [-0.003, 3.632, 17.362], [3.156, 3.631, 17.375], [4.683, 0.927, 17.558], [-1.528, 2.984, 19.678], [-2.851, 5.277, 19.666], [-0.206, 5.276, 19.674], [1.58, 2.72, 19.733]]}}], "notes_on_the_results": {"notes": ["the search could add or remove atoms at the chemical potentials given, as if from a reservoir, and the interface energy includes what that gained; had the two crystals been their only source, with pure elements left over, the same cells would give 1.85 J/m², or less if those elements reacted in turn"]}, "run_times": ["structure search with the learned potential PET-MAD (95 atoms): 642 s on 16 vCPUs (AMD EPYC).", "r²SCAN relaxation in our DFT code (95 atoms): 173 s on 16 vCPUs (Intel Xeon).", "r²SCAN single point in our DFT code (95 atoms): 313 s on 16 vCPUs (Intel Xeon)."]}